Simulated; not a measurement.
{"formula": "C13H7F6N5", "space_group": "C2/c", "property": "band gap", "method": {"name": "HSE06, without phonons or spin–orbit coupling, but for the values that name the coupling", "program": "dft", "known_error": "In our tests on crystals of molecules or rare-gas atoms, HSE06's gap was 2 to 4.6 eV narrower than our G₀W₀'s and 3.8 narrower than one measured band gap, though 0.3 above one edge of absorption."}, "notes": ["HSE06's band edges were sought on its k-mesh, at points where the ground state's bands lie at or near their edges, and where its own levels pointed to a narrower gap. So a place that symmetry doesn't fix is usually taken from those bands, and is only rough.", "Coordinates of k are in the reciprocal axes of the conventional cell."], "values": {"band_gap_eV": 4.12, "gap_type": "direct", "valence_top_at": "near k = (0.97, 0, −0.39)", "conduction_bottom_at": "near k = (0.97, 0, −0.39)", "least_direct_gap_eV": 4.12, "band_gap_with_spin_orbit_eV": 4.12}, "structure": {"cell": {"a": 15.351, "b": 11.4, "c": 7.772, "beta": 112.34}, "sites": [["C", "4e", 0, 0.1558, 0.25], ["C", "8f", 0.0685, 0.0267, 0.875], ["C", "8f", 0.073, 0.095, 0.3821], ["C", "8f", 0.1413, 0.2104, 0.0414], ["C", "8f", 0.1425, 0.4059, 0.6075], ["C", "8f", 0.2226, 0.2331, 0.1922], ["C", "8f", 0.2346, 0.3777, 0.7584], ["H", "4e", 0, 0.2506, 0.25], ["H", "8f", 0.0853, 0.2662, 0.955], ["H", "8f", 0.1313, 0.1389, 0.4868], ["H", "8f", 0.2464, 0.3176, 0.2548], ["N", "4e", 0, 0.9119, 0.25], ["N", "8f", 0.1398, 0.0928, 0.0097], ["N", "8f", 0.2154, 0.0372, 0.1321], ["F", "8f", 0.0698, 0.3577, 0.6413], ["F", "8f", 0.1261, 0.4788, 0.0853], ["F", "8f", 0.137, 0.3619, 0.4425]], "relaxed_in": "r²SCAN+rVV10", "starting_structure": "a measured one from the Crystallography Open Database"}, "ground_state": {"method": "r²SCAN+rVV10", "program": "dft", "energy_above_hull_meV_per_atom": 291, "band_gap_eV": 3.37, "magnetic_order": "none"}, "notes_on_the_results": {"notes": ["Spin–orbit coupling doesn't change the gap in r²SCAN on this structure, and so is taken not to change HSE06's.", "The remaining notes are on the crystal's structure and ground state.", "Its volume ends 7% smaller than in the measured structure from which it began. The calculation leaves out thermal and zero-point expansion."]}, "run_times": {"this_property": ["HSE06 single point with band energies (62 atoms, 12 k-points, bands at 4 k-points): 55 s on 16 vCPUs (Intel Xeon).", "r²SCAN single point, 2 runs (62 atoms): 15 s (18 k-points) and 29 s (75 k-points) on 16 vCPUs (Intel Xeon).", "r²SCAN single point with band energies, 2 runs (62 atoms, 18 k-points): 22 s (bands at 13 k-points) and 39 s (bands at 51 k-points) on 16 vCPUs (Intel Xeon).", "r²SCAN+SOC single point with band energies (62 atoms, 18 k-points, with a search for the band edges over many further k-points): 35 s on 16 vCPUs (Intel Xeon).", "Together these used 52 vCPU-minutes.", "Of these, the runs added for a study of the band edges with spin–orbit coupling (methods run: r²SCAN, r²SCAN+SOC) used 37 vCPU-minutes.", "A calculation may also rest on runs that weren't added for it."]}}